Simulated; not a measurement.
{"material": "amorphous In₇₄Al₁₃Hf₁₃ oxide", "nominal_atomic_percent": {"Al": 5.07, "Hf": 5.07, "In": 28.85, "O": 61.01}, "how_its_cells_were_made": "The learned potential PET-MAD-S 1.6 cooled 6 melts of about 100 atoms (starting temperature 3200 to 3800 K) at 71 to 250 K/ps, with its pressure corrected to DFT's, to 45% of their starting temperature, and then to 300 K in a few ps. VASP, in r²SCAN+rVV10 without spin, then relaxed each glass's atoms and volume at 0 K. Springs kept the hot anions from pairing. So fast a quench leaves more disorder than a real glass has, and the composition may really crystallise or unmix.", "cell": "Number 4 of 6. One cell's values scatter about the glass's.", "atoms_in_the_cell": {"Al": 5, "Hf": 5, "In": 29, "O": 61}, "structure": {"method": "A learned potential's quench, last relaxed in r²SCAN+rVV10 by our DFT code.", "cubic_cell_side_angstrom": 10.947, "positions_angstrom": {"Al": [[6.44, 8.78, 0.51], [0.14, 8.81, 2.74], [5.73, 8.57, 5.19], [5.3, 2.42, 9.92], [3.47, 8.2, 10.14]], "Hf": [[4.24, 5.93, 7.47], [9.16, 9.99, 8.23], [1.88, 0.93, 1.33], [0.6, 10.9, 5.94], [8.64, 9.01, 4.74]], "In": [[2.58, 8.5, 5.07], [3.82, 0.58, 3.92], [9.03, 6.74, 1.51], [1.63, 6.34, 1.56], [1.2, 7.4, 7.76], [0.23, 9.29, 10.58], [8.08, 3.23, 8.02], [2.89, 0.1, 8.67], [8.27, 3.64, 2.24], [3.77, 8.65, 2.35], [6.79, 0.15, 2.21], [5.97, 3.05, 4.92], [8.78, 1.55, 5.42], [0.37, 4.02, 6.72], [4.84, 3.01, 1.84], [3.42, 2.73, 6.87], [3.36, 5.22, 4.49], [6.68, 5.36, 10.36], [6.13, 6.26, 2.84], [10.89, 1.57, 8.96], [0.91, 3.28, 3.64], [8.82, 5.52, 5.09], [8.03, 0.98, 10.6], [10.3, 4.49, 10.31], [10.0, 0.6, 2.81], [5.89, 0.44, 7.14], [2.38, 3.73, 9.98], [9.0, 6.72, 8.02], [5.87, 8.44, 8.2]], "O": [[8.07, 5.63, 3.18], [9.8, 4.77, 1.39], [10.75, 1.52, 4.63], [4.62, 1.51, 5.66], [9.17, 2.68, 9.84], [3.23, 10.61, 1.98], [9.85, 2.44, 7.09], [4.37, 9.42, 4.45], [4.45, 9.97, 7.76], [8.46, 1.6, 1.68], [10.64, 9.82, 4.19], [4.17, 3.42, 10.87], [5.69, 9.3, 1.99], [6.76, 9.71, 6.07], [10.47, 8.28, 8.87], [9.34, 10.46, 6.26], [0.41, 10.3, 1.61], [8.18, 10.94, 3.84], [2.08, 3.6, 5.45], [9.86, 10.88, 10.08], [5.23, 7.43, 6.43], [3.22, 7.41, 0.73], [1.25, 5.19, 10.84], [6.48, 3.54, 9.27], [3.06, 7.23, 8.72], [6.96, 7.92, 4.13], [0.03, 7.71, 1.06], [2.0, 4.91, 2.93], [1.25, 9.0, 6.5], [4.28, 6.9, 3.48], [9.17, 7.47, 5.95], [4.48, 1.63, 8.57], [3.18, 4.35, 8.2], [5.66, 6.31, 8.84], [8.15, 5.05, 7.0], [2.67, 6.57, 6.06], [7.69, 10.01, 0.55], [6.52, 4.38, 1.27], [7.06, 2.09, 6.53], [6.98, 7.09, 0.88], [0.35, 2.08, 2.0], [8.71, 5.81, 9.94], [5.17, 8.72, 10.22], [2.12, 10.74, 4.71], [9.41, 8.16, 2.98], [0.17, 10.72, 8.0], [2.28, 9.55, 10.04], [1.91, 1.45, 10.32], [1.71, 8.04, 3.15], [1.93, 1.27, 7.2], [7.63, 0.36, 8.57], [10.57, 4.52, 4.82], [7.99, 3.19, 4.28], [2.93, 2.19, 2.56], [5.07, 4.33, 3.48], [6.01, 1.46, 0.27], [7.88, 8.42, 8.54], [0.63, 3.48, 8.86], [10.91, 5.79, 7.73], [5.61, 1.55, 3.19], [4.76, 4.43, 6.12]]}}, "density": {"method": "The volume that VASP's r²SCAN+rVV10 gave after the learned potential's quench.", "known_error": "It was 4% from the measured density (root mean square) in 45 oxide glasses and dense films.", "g_per_cm3": 6.75}, "thermal_conductivity": {"method": "Calculated by the harmonic theory of Allen and Feldman, in r²SCAN+rVV10 without spin, by our plane-wave PAW DFT code. That relaxed the cell's atoms again at its volume, to 0.003 eV/Å, and found its force constants by perturbation theory, at 500 eV and Γ. They were interpolated to 4×4×4 wavevectors, with the long-ranged forces of the Born charges. A mode's diffusivity sums its couplings to the others by the heat flux, and we gave that sum's delta function a Gaussian's standard deviation of 1.1 meV, which is four spacings of the lower half of the modes. The modes have Bose–Einstein statistics, and the structure is frozen at every temperature. Anharmonicity, the long free paths of sound waves, any electrons' heat and a film's interfaces are left out.", "known_error": "It usually reads low, and it failed its check on films. For about 55 bulk oxide glasses at room temperature, it gave a median 0.8 of the measured value, and 0.65 to 1.1 for eight in ten. About a quarter of those were measured as diffusivities, which we multiplied by our own heat capacities. For 19 oxide and nitride films the median was 0.8 too, but that range was 0.5 to 1.6, and it predicted the changes between one laboratory's films no better than assuming none. In–Zn and In–Ga–Zn oxides read 0.45 to 0.75, and no oxide of Hf or Zr could be checked. Other temperatures are nearly unchecked, and the cold values can be much lower still, as Si₃N₄'s was at 100 K.", "at_300_k_w_per_m_k": 0.764, "along_x_y_and_z_at_300_k_w_per_m_k": [0.75, 0.773, 0.768], "by_temperature_w_per_m_k": {"100 K": 0.425, "150 K": 0.56, "200 K": 0.654, "250 K": 0.719, "300 K": 0.764, "400 K": 0.819, "500 K": 0.849, "600 K": 0.866}}, "dielectric_response": {"method": "Perturbation theory in r²SCAN+rVV10 by our DFT code, on a shifted 2×2×2 mesh, with the ions' part from the harmonic modes at Γ. One soft mode can dominate that part in a cell.", "known_error": "These weren't themselves checked against measurements. In 356 oxide cells both constants were a median 2% above those of a method in VASP, whose static constant erred by about 25% against measured oxides. That one was 1.6 to 1.8 times too high for five of nine films with much La or Zr, and only 0.4 to 0.6 of the four highest measured constants, those of Nb₂O₅, SrTa₂O₆, LaLuO₃ and a bismuth borate.", "electronic_dielectric_constant": 4.13, "static_dielectric_constant": 13.8, "mean_born_charges_e": {"Al": 2.75, "Hf": 4.77, "In": 3.25, "O": -2.16}}, "notes_on_the_results": {"remarks": ["2 of the 6 melts showed Bragg peaks at first, and ended amorphous only when cooled again, faster."]}, "run_times": ["r²SCAN+rVV10 relaxation, perturbation theory with a field and Allen–Feldman sums in our DFT code (100 atoms): 679 s on 16 vCPUs (AMD EPYC)."]}